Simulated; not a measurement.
{"formula": "Ga4Cr2O9", "space_group": "P-3c1", "property": "infrared spectrum", "method": {"name": "r²SCAN+U (U = 1 eV on Cr), from the harmonic vibrations at Γ and the Born charges, with those charges from Berry phases, and with the electronic permittivity in HSE06", "program": "dft", "known_error": "In our tests of r²SCAN on 200 measured infrared and Raman lines of 41 crystals, half of the frequencies were within 1.6% and nine in ten within 7%, soft ones worst, but no intensity was compared with a measurement; none of those tests was on a magnet."}, "notes": ["In our tests HSE06's electronic permittivity was 5% below the measured one in MnO, and 7 to 25% below PBEsol+U's in four oxides.", "By symmetry, the optical modes are 7A1g + 15Eg, seen in Raman spectra alone; 7A2u + 14Eu, seen in infrared spectra alone; and 7A1u + 8A2g, seen in neither.", "Only a few kinds of bond are examined in naming a mode's motion, so it may also stretch others.", "The magnetic order has less symmetry than the atoms, and the modes are averaged over its domains, so any splitting that it causes is left out.", "The lines are at their harmonic, transverse frequencies. Stability away from Γ wasn't calculated. Intensities are areas, averaged over directions and for a mole of the formula as it's written. A relative one has the largest as 100, and is null where symmetry forbids the line. Brackets give the direction of the field that is absorbed. Only the main shares of the kinetic energy are given.", "The remaining notes are on the crystal's structure and ground state.", "In our tests on oxides, the gap in r²SCAN with a U missed measured ones by 0.5 eV on average, and was about as often too wide as too narrow.", "r²SCAN+U can choose the wrong magnetic order, or give one to a crystal that really has none."], "values": {"infrared_active_lines": 21, "strongest_line_cm-1": 503, "its_intensity_km_per_mol": 4076, "total_intensity_km_per_mol": 11482, "highest_polar_longitudinal_frequency_cm-1": 730, "lines": [{"frequency_cm-1": 94, "symmetry": "Eg", "relative_intensity": null, "raman_active": true, "kinetic_energy": "Ga 56%, O 23%, Cr 21%"}, {"frequency_cm-1": 107, "symmetry": "Eu (⊥ c)", "relative_intensity": 0, "raman_active": false, "kinetic_energy": "Ga 65%, O 23%"}, {"frequency_cm-1": 164, "symmetry": "A1g", "relative_intensity": null, "raman_active": true, "kinetic_energy": "Ga 96%"}, {"frequency_cm-1": 165, "symmetry": "A2g", "relative_intensity": null, "raman_active": false, "kinetic_energy": "Ga 92%"}, {"frequency_cm-1": 167, "symmetry": "A1u", "relative_intensity": null, "raman_active": false, "kinetic_energy": "Ga 81%, O 19%"}, {"frequency_cm-1": 173, "symmetry": "Eu (⊥ c)", "relative_intensity": 0, "raman_active": false, "kinetic_energy": "Ga 87%"}, {"frequency_cm-1": 193, "symmetry": "Eg", "relative_intensity": null, "raman_active": true, "kinetic_energy": "Ga 64%, Cr 20%, O 15%"}, {"frequency_cm-1": 196, "symmetry": "A2u (∥ c)", "relative_intensity": 8, "raman_active": false, "kinetic_energy": "Ga 49%, Cr 38%"}, {"frequency_cm-1": 197, "symmetry": "A2g", "relative_intensity": null, "raman_active": false, "kinetic_energy": "Ga 40%, Cr 39%, O 21%"}, {"frequency_cm-1": 224, "symmetry": "A2g", "relative_intensity": null, "raman_active": false, "kinetic_energy": "Ga 58%, Cr 37%"}, {"frequency_cm-1": 238, "symmetry": "Eu (⊥ c)", "relative_intensity": 0, "raman_active": false, "kinetic_energy": "Ga 85%"}, {"frequency_cm-1": 239, "symmetry": "A1g", "relative_intensity": null, "raman_active": true, "kinetic_energy": "Ga 88%"}, {"frequency_cm-1": 242, "symmetry": "A1u", "relative_intensity": null, "raman_active": false, "kinetic_energy": "Ga 57%, Cr 36%"}, {"frequency_cm-1": 258, "symmetry": "Eg", "relative_intensity": null, "raman_active": true, "kinetic_energy": "Ga 77%, Cr 16%"}, {"frequency_cm-1": 282, "symmetry": "Eg", "relative_intensity": null, "raman_active": true, "kinetic_energy": "Ga 90%"}, {"frequency_cm-1": 293, "symmetry": "Eu (⊥ c)", "relative_intensity": 4, "raman_active": false, "kinetic_energy": "Ga 36%, O 33%, Cr 31%"}, {"frequency_cm-1": 297, "symmetry": "A2u (∥ c)", "relative_intensity": 9, "raman_active": false, "kinetic_energy": "Ga 84%, O 15%"}, {"frequency_cm-1": 297, "symmetry": "Eg", "relative_intensity": null, "raman_active": true, "kinetic_energy": "Ga 44%, O 28%, Cr 28%"}, {"frequency_cm-1": 321, "symmetry": "Eu (⊥ c)", "relative_intensity": 34, "raman_active": false, "kinetic_energy": "O 47%, Ga 32%, Cr 20%"}, {"frequency_cm-1": 326, "symmetry": "Eg", "relative_intensity": null, "raman_active": true, "kinetic_energy": "O 37%, Ga 36%, Cr 27%"}, {"frequency_cm-1": 341, "symmetry": "Eg", "relative_intensity": null, "raman_active": true, "kinetic_energy": "O 78%"}, {"frequency_cm-1": 344, "symmetry": "A1g", "relative_intensity": null, "raman_active": true, "kinetic_energy": "Cr 73%, O 17%"}, {"frequency_cm-1": 351, "symmetry": "A2u (∥ c)", "relative_intensity": 38, "raman_active": false, "kinetic_energy": "O 70%, Cr 26%"}, {"frequency_cm-1": 355, "symmetry": "Eg", "relative_intensity": null, "raman_active": true, "kinetic_energy": "O 92%"}, {"frequency_cm-1": 358, "symmetry": "Eu (⊥ c)", "relative_intensity": 0, "raman_active": false, "kinetic_energy": "O 50%, Cr 32%, Ga 18%"}, {"frequency_cm-1": 367, "symmetry": "A1u", "relative_intensity": null, "raman_active": false, "kinetic_energy": "Cr 47%, Ga 39%"}, {"frequency_cm-1": 368, "symmetry": "Eu (⊥ c)", "relative_intensity": 1, "raman_active": false, "kinetic_energy": "O 77%, Cr 15%"}, {"frequency_cm-1": 416, "symmetry": "A1u", "relative_intensity": null, "raman_active": false, "kinetic_energy": "O 83%"}, {"frequency_cm-1": 417, "symmetry": "Eu (⊥ c)", "relative_intensity": 18, "raman_active": false, "kinetic_energy": "O 77%, Cr 23%", "motion": "stretches Cr–O"}, {"frequency_cm-1": 422, "symmetry": "Eg", "relative_intensity": null, "raman_active": true, "kinetic_energy": "O 74%, Cr 23%", "motion": "stretches Cr–O"}, {"frequency_cm-1": 434, "symmetry": "A1g", "relative_intensity": null, "raman_active": true, "kinetic_energy": "O 94%"}, {"frequency_cm-1": 444, "symmetry": "A2g", "relative_intensity": null, "raman_active": false, "kinetic_energy": "O 93%"}, {"frequency_cm-1": 446, "symmetry": "Eg", "relative_intensity": null, "raman_active": true, "kinetic_energy": "O 86%", "motion": "stretches Ga–O"}, {"frequency_cm-1": 453, "symmetry": "Eg", "relative_intensity": null, "raman_active": true, "kinetic_energy": "O 80%", "motion": "stretches Ga–O"}, {"frequency_cm-1": 467, "symmetry": "Eu (⊥ c)", "relative_intensity": 0, "raman_active": false, "kinetic_energy": "O 87%", "motion": "stretches Ga–O"}, {"frequency_cm-1": 471, "symmetry": "A2g", "relative_intensity": null, "raman_active": false, "kinetic_energy": "O 95%"}, {"frequency_cm-1": 473, "symmetry": "A2u (∥ c)", "relative_intensity": 0, "raman_active": false, "kinetic_energy": "O 88%"}, {"frequency_cm-1": 477, "symmetry": "Eu (⊥ c)", "relative_intensity": 19, "raman_active": false, "kinetic_energy": "O 95%", "motion": "stretches Ga–O"}, {"frequency_cm-1": 503, "symmetry": "Eu (⊥ c)", "relative_intensity": 100, "raman_active": false, "kinetic_energy": "O 79%, Cr 19%", "motion": "stretches Cr–O"}, {"frequency_cm-1": 511, "symmetry": "Eg", "relative_intensity": null, "raman_active": true, "kinetic_energy": "O 84%", "motion": "stretches Cr–O"}, {"frequency_cm-1": 523, "symmetry": "A2u (∥ c)", "relative_intensity": 38, "raman_active": false, "kinetic_energy": "O 92%", "motion": "stretches Cr–O and Ga–O"}, {"frequency_cm-1": 566, "symmetry": "Eu (⊥ c)", "relative_intensity": 8, "raman_active": false, "kinetic_energy": "O 96%", "motion": "stretches Ga–O and Cr–O"}, {"frequency_cm-1": 568, "symmetry": "A1g", "relative_intensity": null, "raman_active": true, "kinetic_energy": "O 95%", "motion": "stretches Ga–O"}, {"frequency_cm-1": 582, "symmetry": "A2g", "relative_intensity": null, "raman_active": false, "kinetic_energy": "O 98%", "motion": "stretches Ga–O"}, {"frequency_cm-1": 582, "symmetry": "Eu (⊥ c)", "relative_intensity": 0, "raman_active": false, "kinetic_energy": "O 97%", "motion": "stretches Ga–O"}, {"frequency_cm-1": 592, "symmetry": "A1u", "relative_intensity": null, "raman_active": false, "kinetic_energy": "O 94%", "motion": "stretches Cr–O and Ga–O"}, {"frequency_cm-1": 597, "symmetry": "Eg", "relative_intensity": null, "raman_active": true, "kinetic_energy": "O 97%", "motion": "stretches Ga–O"}, {"frequency_cm-1": 606, "symmetry": "A2u (∥ c)", "relative_intensity": 0, "raman_active": false, "kinetic_energy": "O 99%", "motion": "stretches Ga–O"}, {"frequency_cm-1": 619, "symmetry": "A1g", "relative_intensity": null, "raman_active": true, "kinetic_energy": "O 99%", "motion": "stretches Cr–O and Ga–O"}, {"frequency_cm-1": 621, "symmetry": "Eu (⊥ c)", "relative_intensity": 0, "raman_active": false, "kinetic_energy": "O 97%", "motion": "stretches Ga–O"}, {"frequency_cm-1": 625, "symmetry": "A1u", "relative_intensity": null, "raman_active": false, "kinetic_energy": "O 100%", "motion": "stretches Ga–O and Cr–O"}, {"frequency_cm-1": 644, "symmetry": "Eg", "relative_intensity": null, "raman_active": true, "kinetic_energy": "O 97%", "motion": "stretches Ga–O and Cr–O"}, {"frequency_cm-1": 654, "symmetry": "Eg", "relative_intensity": null, "raman_active": true, "kinetic_energy": "O 97%", "motion": "stretches Ga–O"}, {"frequency_cm-1": 690, "symmetry": "A2g", "relative_intensity": null, "raman_active": false, "kinetic_energy": "O 99%", "motion": "stretches Ga–O"}, {"frequency_cm-1": 692, "symmetry": "A2u (∥ c)", "relative_intensity": 0, "raman_active": false, "kinetic_energy": "O 95%", "motion": "stretches Ga–O"}, {"frequency_cm-1": 698, "symmetry": "A1u", "relative_intensity": null, "raman_active": false, "kinetic_energy": "O 84%", "motion": "stretches Ga–O"}, {"frequency_cm-1": 703, "symmetry": "A1g", "relative_intensity": null, "raman_active": true, "kinetic_energy": "O 91%", "motion": "stretches Ga–O and Cr–O"}, {"frequency_cm-1": 711, "symmetry": "A2g", "relative_intensity": null, "raman_active": false, "kinetic_energy": "O 82%", "motion": "stretches Ga–O and Cr–O"}]}, "structure": {"cell": {"a": 4.99, "c": 13.472}, "sites": [["Ga", "4d", "1/3", "2/3", 0.0229], ["Ga", "4d", "1/3", "2/3", 0.3151], ["Cr", "4c", 0, 0, 0.1506], ["O", "6f", 0.3066, 0, 0.25], ["O", "12g", 0.03, 0.3633, 0.9168]], "relaxed_in": "r²SCAN+U (U = 1 eV on Cr)", "starting_structure": "a calculated one from the Alexandria database"}, "ground_state": {"method": "r²SCAN+U", "program": "dft", "energy_above_hull_meV_per_atom": 23, "magnetic_order": "antiferromagnetic"}, "notes_on_the_results": {"notes": ["The Born charges, as means over directions and each element's atoms, are 3.40 for Ga, 3.10 for Cr and −2.20 for O. A line's dipole needn't follow from the mean Born charges, since their principal values run from −2.95 to −1.42 for O."]}, "run_times": {"this_property": ["r²SCAN+U finite-difference Γ-point phonons with their ground state (60 atoms, 24 k-points, spin-polarised): 24 min on 16 vCPUs (AMD EPYC).", "r²SCAN+U single point with Berry-phase polarisation, 46 runs (60 atoms, 30 k-points, spin-polarised): 22 to 89 s each on 16 vCPUs, summing to 47 min.", "HSE06 single point (60 atoms, 6 k-points, spin-polarised): 73 s on 16 vCPUs (AMD EPYC).", "HSE06 DFPT permittivity and Born charges with their ground state (60 atoms, 6 k-points, further k-points of its own for the field's response, spin-polarised): 19 min on 32 vCPUs (Intel Xeon).", "Together these used 30 vCPU-hours."]}}